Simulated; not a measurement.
{"formula": "ZnHfN2", "space_group": "I4_1/amd", "property": "band gap", "method": {"name": "HSE06, without phonons or spin–orbit coupling, but for the values that name the coupling", "program": "dft", "known_error": "In our tests on 150 semiconductors to which it gave 1 to 4 eV, HSE06 missed the measured gap by 0.3 eV on average, and was up to about 1 eV too narrow in ionic ones."}, "notes": ["The change that spin–orbit coupling makes to the gap is from HSE06 made self-consistent with it.", "Coordinates of k are in the reciprocal axes of the conventional cell."], "structure": {"origin_choice": 2, "cell": {"a": 4.351, "c": 9.585}, "sites": [["Zn", "4a", 0, 0.75, 0.125], ["Hf", "4b", 0, 0.25, 0.375], ["N", "8e", 0, 0.25, 0.1445]], "relaxed_in": "r²SCAN", "starting_structure": "a calculated one from the Alexandria database"}, "values": {"band_gap_eV": 2.13, "gap_type": "indirect", "valence_top_at": "zone-boundary point k = (0.5, 0.5, 0)", "conduction_bottom_at": "Γ", "least_direct_gap_eV": 2.86, "least_direct_gap_at": "Γ", "band_gap_with_spin_orbit_eV": 2.14, "least_direct_gap_with_spin_orbit_eV": 2.76}, "ground_state": {"method": "r²SCAN", "program": "dft", "energy_above_hull_meV_per_atom": 64, "band_gap_eV": 1.47, "band_gap_with_spin_orbit_eV": 1.48, "magnetic_order": "none"}, "notes_on_the_results": {"notes": ["The remaining notes are on the crystal's structure and ground state.", "The crystal lies 64 meV per atom above another structure of this formula, one from the Materials Project in space group P3m1."]}, "run_times": {"this_property": ["HSE06 single point with band energies, 2 runs (8 atoms, bands at 1 k-point): 12 s (75 k-points) and 15 s (6×6×6 k-mesh) on 16 vCPUs (AMD EPYC).", "HSE06+SOC single point with band energies (8 atoms, 75 k-points, bands at 1 k-point): 61 s on 16 vCPUs (AMD EPYC).", "Together these used 23 vCPU-minutes."]}}